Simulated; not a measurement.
{"formula": "Ag2PoBr8", "space_group": "C2/m", "property": "relaxed structure and formation energy", "method": {"name": "r²SCAN+rVV10", "program": "our DFT code", "known_error": "On layered crystals in our tests, it missed measured formation enthalpies by 0.08 eV per atom and volumes by 1.9% on average."}, "notes": ["A learned potential took the relaxation's first steps, and DFT finished it. No distortion of lower symmetry was looked for, except any that an order of spins or orbitals brings, so the crystal may be unstable against one.", "The values with spin–orbit coupling rest on a further run, with no atom moved. All the others leave it out. In our tests on six compounds, our DFT code and VASP differed by 0.01 eV per atom on average in the coupling's effect on the formation energy.", "The hull is built from a list of measured and predicted phases of these elements, in the same method. Most of those were relaxed by a learned potential and then loosely by DFT, which in a few left the potential's cell as it was.", "In our tests the cohesive energies of 22 transition metals missed by 0.4 eV per atom on average, and a compound carries its elements' errors in proportion.", "Without spin–orbit coupling, which lowers free atoms of Tl, Pb, Bi and Po, the cohesive energy is too high.", "The density takes Po's mass number as 209.", "A label such as Br1 counts that element's sites, in the structure's order.", "Our list of phases has no other structure of this formula, so none was compared.", "Nearly all the compounds of Po from which the hull is built are copies of like elements' compounds, so a missing competing phase is likelier than usual.", "Polonium has no stable isotope, so this crystal is radioactive.", "Without spin–orbit coupling, the gap in r²SCAN+rVV10 of a compound of Pb, Bi or Po can be far wider than the real one, as it is in PbTe and Bi₂Te₃.", "With spin–orbit coupling a gap in r²SCAN+rVV10 is usually too narrow, so it needn't be nearer the real one than the gap without."], "structure": {"cell": {"a": 10.889, "b": 10.382, "c": 7.078, "beta": 113.25}, "sites": [["Ag", "4i", 0.1476, 0, 0.5829], ["Po", "2a", 0, 0, 0], ["Br", "4i", 0.2576, 0, 0.3152], ["Br", "4i", 0.4172, 0, 0.8293], ["Br", "8j", 0.0776, 0.1878, 0.7919]], "relaxed_in": "r²SCAN+rVV10", "before_relaxation": {"source": "a guess, made by putting other elements into another crystal's structure, with its cell estimated from like compounds, by learned potentials and a fit to DFT's volumes", "space_group": "C2/m", "cell": {"a": 11.281, "b": 11.343, "c": 7.255, "beta": 114.54}, "sites": [["Ag", "4i", 0.1507, 0, 0.5974], ["Po", "2a", 0, 0, 0], ["Br", "4i", 0.2473, 0, 0.3243], ["Br", "4i", 0.4211, 0, 0.8276], ["Br", "8j", 0.0754, 0.1704, 0.7958]]}}, "values": {"formation_energy_eV_per_atom": -0.338, "energy_above_hull_meV_per_atom": 64, "cohesive_energy_eV_per_atom": 2.21, "band_gap_eV": 1.35, "gap_is_direct": false, "least_direct_gap_eV": 1.44, "density_g_per_cm3": 4.81, "volume_Å3_per_atom": 33.42, "magnetic_order": "none", "formation_energy_with_spin_orbit_eV_per_atom": -0.296, "band_gap_with_spin_orbit_eV": 1.13, "least_direct_gap_with_spin_orbit_eV": 1.22, "dimensions_of_bonding": 2, "is_polar": false, "nearest_neighbours_Å": {"Br–Br": 2.38, "Ag–Br": 2.61, "Po–Br": 2.77}, "neighbours": {"Ag": "6 Br (4 at 2.61 to 2.76 and 2 at 3.42 Å) and 1 Ag at 2.95 Å [distorted AgBr₆ trigonal prism]", "Po": "6 Br (4 at 2.77 and 2 at 2.81 Å) [PoBr₆ octahedron]", "Br1": "1 Ag at 2.61 Å and 1 Po at 2.81 Å (Ag–Br–Po 89°)", "Br2": "1 Br at 2.38 Å and 1 Ag at 2.76 Å (Br–Br–Ag 146°)", "Br3": "2 Ag at 2.73 and 3.42 Å and 1 Po at 2.77 Å"}, "shortest_distances_of_other_pairs_Å": {"Ag–Po": 3.79}, "lowest_mixture_of_other_formulas": [{"formula": "PoBr4", "space_group": "Pnnm", "share_of_atoms": 0.455, "formation_energy_eV_per_atom": -0.515, "structure_is_by_analogy": true}, {"formula": "Ag3Br4", "space_group": "C2/m", "share_of_atoms": 0.424, "formation_energy_eV_per_atom": -0.397, "structure_is_by_analogy": true}, {"formula": "Br2", "share_of_atoms": 0.121}], "energy_above_that_mixture_meV_per_atom": 64}, "notes_on_the_results": {"notes": ["Through its 6 Br, Ag shares faces with 1 Ag and 1 Po, and an edge with 1 Po. Through its 6 Br, Po shares faces with 2 Ag, and edges with 2 Ag.", "The strongest bonds, judged by their lengths, form layers, and the shortest contact between those is Br–Br at 3.74 Å.", "The formation energy is relative to fcc Ag, simple cubic Po and solid Br₂.", "The relaxed crystal is itself among the listed phases, one built by analogy with a form of CeAg₂Br₈.", "No moments survive from a start with parallel spins.", "The band gap is indirect, from a point near k = (0.02, 0, 0.25) to the zone-boundary point k = (1, 0, −0.5). The least direct gap lies at the zone-boundary point k = (0, 0, 0.5). Here k is in the reciprocal axes of the conventional cell."]}, "run_times": {"relaxation_and_ground_state": ["The learned potential PET-MAD, first guess at the structure, which DFT may not use (11 atoms): 8 s on 4 vCPUs (AMD EPYC).", "Our DFT code, r²SCAN+rVV10 single point, 2 runs (11 atoms): 19 s (18 k-points) and 61 s (32 k-points, spin-polarised) on 4 vCPUs (Intel Xeon).", "Our DFT code, r²SCAN+rVV10 relaxation, 2 runs (11 atoms): 25 s (120 k-points, 2 steps) and 85 s (32 k-points, 18 steps) on 16 vCPUs (Intel Xeon).", "Our DFT code, r²SCAN+rVV10 single point with band energies, 2 runs (11 atoms, 36 k-points): 12 s (bands at 63 k-points) and 16 s (bands at 82 k-points) on 16 vCPUs (Intel Xeon).", "Our DFT code, r²SCAN+rVV10 single point with band energies (11 atoms, 36 k-points, bands at 10 k-points): 29 s on 4 vCPUs (Intel Xeon).", "Our DFT code, r²SCAN+rVV10+SOC single point with band energies, 2 runs (11 atoms, 18 k-points): 51 s (bands at 10 k-points) and 6.2 min (with a search for the band edges over many further k-points) on 16 vCPUs (Intel Xeon).", "Together these used 2.6 vCPU-hours."]}}